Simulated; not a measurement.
{"formula": "KCuO", "space_group": "I4/mmm", "property": "elastic stiffness", "method": {"name": "r²SCAN, from the stresses under strains of about 1% with the atoms relaxed, at 0 K", "program": "dft", "known_error": "In our tests of r²SCAN on semiconductors and insulators without moments, the bulk modulus was typically 6% from the measured one (167 crystals), and the shear modulus 4%, mostly too high (57)."}, "notes": ["The constants are the independent ones, in Voigt's notation, with x along a and y in the plane of a and b.", "The first three moduli are a polycrystal's, as Hill's means of Reuss's and Voigt's bounds, and they give the sound speeds and the Debye temperature. The hydrostatic bulk modulus is a single crystal's, in the limit of zero pressure. The minimum conductivity is Cahill's estimate of what vibrations alone would carry in the same solid fully disordered, at high temperature, and isn't the crystal's.", "An elastically stable crystal can still have unstable vibrations.", "The remaining notes are on the crystal's structure and ground state.", "r²SCAN puts Cu's and Ag's filled d levels too high, so such a compound's gap is typically 0.8 to 1.5 eV too narrow, and can close."], "values": {"bulk_modulus_GPa": 35.5, "shear_modulus_GPa": 15.3, "young_modulus_GPa": 40.1, "poisson_ratio": 0.31, "elastically_stable": true, "elastic_constants_GPa": {"C11": 63.2, "C12": 29.4, "C13": 17.4, "C33": 65.3, "C44": 9.0, "C66": 23.6}, "density_g_per_cm3": 3.36, "hydrostatic_bulk_modulus_GPa": 35.4, "bulk_modulus_bounds_GPa": [35.4, 35.6], "shear_modulus_bounds_GPa": [13.7, 16.8], "universal_anisotropy_index": 1.1, "bulk_over_shear_modulus": 2.32, "young_moduli_along_x_y_z_GPa": [48.1, 48.1, 58.8], "linear_compressibilities_along_x_y_z_per_TPa": [8.8, 8.8, 10.6], "longitudinal_sound_speed_km_per_s": 4.08, "transverse_sound_speed_km_per_s": 2.13, "mean_sound_speed_km_per_s": 2.39, "debye_temperature_K": 264, "minimum_lattice_thermal_conductivity_W_per_m_K": 0.64}, "measured": ["Measured on KCuO (KAgO type, I-4m2): density 3.32 g/cm³ (X-ray density).", "Measured on KCuO (KAgO type, I-4m2): density 3.27 g/cm³ (directly measured density)."], "structure": {"cell": {"a": 9.246, "c": 5.487}, "sites": [["K", "8i", 0.3105, 0, 0], ["Cu", "8h", 0.3609, 0.3609, 0], ["O", "8j", 0.2218, 0.5, 0]], "relaxed_in": "r²SCAN", "starting_structure": "a measured one from the Crystallography Open Database"}, "ground_state": {"method": "r²SCAN", "program": "dft", "energy_above_hull_meV_per_atom": 0, "magnetic_order": "none"}, "run_times": {"this_property": ["r²SCAN relaxation in a fixed cell for the elastic constants, 5 runs (12 atoms, 96 k-points): from 14 s (4 steps) to 46 s (3 steps) on 4 vCPUs (Intel Xeon), summing to 2.1 min."]}}